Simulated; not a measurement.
{"material": "amorphous La₂O₃", "defect": "Na in place of La", "method": "These results are calculated by density functional theory, in the hybrid HSE06 unless a key names another functional. The film is modelled by 6 periodic cells, with no surface, which were chosen from 9 for a low energy and a wide gap. First the learned potential PET-MAD-S 1.6 quenched them from the melt at about 400 K/ps, with springs to keep hot anions from pairing. r²SCAN then aged each by keeping whichever of over 100 local disturbances lowered it, and r²SCAN+rVV10 relaxed it to zero stress. Plain r²SCAN then relaxed its atoms once more. Each site is a random La atom of a cell. The film only relaxes about the defect, and isn't melted or annealed with it, so an impurity that was there during growth may be bonded otherwise. Our plane-wave PAW DFT code relaxed each charge at fixed volume and spin, first in r²SCAN (500 eV) from distorted starts and from the neighbouring charges' structures, and then in HSE06 (450 eV) from the best of those, at Γ. Spin–orbit coupling and zero-point motion are left out. Charged cells have Kumagai and Oba's correction, and vertical levels that of Gake et al., both in our own code, with the film's dielectric constants from perturbation theory in r²SCAN, at Γ in one to three of its cells.", "known_error": "In our tests, mostly on vacancies, H and main-group guests in oxides and nitrides, a site's thermodynamic level in HSE06 moved by 0.05 eV in VASP at the same structures (root mean square), by 0.2 in a cell four times as large, and by 0.2 with 60% more starts, which moved a mean of six sites by 0.1. Most hardly moved, and a few by 1 eV or more. Those starts moved HSE06's vertical levels by 0.4 eV, and formation energies in both HSE06 and r²SCAN by 0.2, apart from two sites in Si₃N₄. Where we compared them, HSE06's gaps of such cells lay from about 1.5 eV under measured ones (SiO₂ and AlN) to about 1 over (Nb₂O₅), so whether a level near an edge is in a real film's gap isn't settled.", "check_against_measurements": "In HSE06, eleven vertical levels in amorphous oxides were 0.9 eV from measured absorption, photoemission and detrapping energies (root mean square), which misses our bar of 0.6, though an absorption also has the attraction that these leave out. The error in a change was 1.2 eV, against 2.1 for predicting none. HSE06's thermodynamic levels in two silicate glasses failed against redox potentials in melts: under 80% of pairs were in order, and changes were worse than predicting none. A melt compensates each charge and these cells don't, and the errors follow the defect's charge, by about 1 eV for each unit.", "definitions": "A level is the Fermi level at which two relaxed charges are equal in energy, whatever barrier lies between them. A vertical level keeps the atoms of its first charge, and has no attraction between electron and hole. Each method's edges are its own highest filled and lowest empty levels of the same cell with nothing added. They can be tail states, and they and the film's own traps can lie on the miscoordinated atoms that a fast quench leaves. U is the level at which a charge gains an electron less that at which it loses one. It is given only at sites where every carrier is on or beside the defect, and the spin on the Na changes in both steps with no bond between anions made or broken, so its mean needn't be the difference of the mean levels. A carrier counts as spread if under about half of it lies in a sphere of 15 atoms' volume. So small a cell can't hold a shallow, hydrogen-like state. A state with no unpaired electron is spin-restricted. Each method has its own state of each charge, which is the lowest that it found, except that one with a spread carrier has to be 0.7 eV lower to count, and one with a carrier trapped elsewhere 0.5 eV. Charges that weren't tried can be lower, as the film itself can trap further carriers. A bond is any contact within 0.45 Å of the covalent radii's sum that no third atom bridges at over 80°. Formation energies have the Fermi level at the method's own valence edge, and exchange atoms with bcc Na and double hcp La. They leave out what the glass itself gained, where undoing the defect shows a gain. If the Na held all the change, its formal valence would be the charge plus 3. An atom's spin or share is that in its Voronoi cell.", "charges_tried": ["0", "−1", "−2"], "site": "3 of 6", "place_angstrom": [7.69, 10.49, 11.68], "bonds_of_the_La_that_was_there_in_r2scan": "O at 2.37, O at 2.41, O at 2.45, O at 2.58, O at 2.66, O at 2.78, O at 2.86, O at 3.10 Å", "the_host_cells_atoms_by_number_of_bonds_in_r2scan": {"La": {"5": 4, "6": 26, "7": 11, "8": 1}, "O": {"3": 3, "4": 49, "5": 10, "6": 1}}, "structure_before_relaxing_made_from_the_r2scan_host": {"lattice_angstrom": [[12.016, 0.162, -0.108], [0.164, 12.496, -0.089], [-0.107, -0.09, 12.37]], "positions_angstrom": {"La1": [8.09, 1.04, 2.44], "La2": [10.42, 8.41, 5.29], "La3": [-0.1, 2.39, 2.33], "La4": [3.98, 11.62, 10.92], "La5": [6.99, 3.82, 8.95], "La6": [6.84, 1.63, 11.67], "La7": [10.46, 0.33, 5.22], "La8": [6.87, 6.96, 11.58], "La9": [8.24, 8.17, 2.29], "La10": [6.95, 2.65, 5.37], "La11": [9.88, 7.03, 9.17], "La12": [1.73, 8.96, 7.64], "La13": [0.61, 5.46, 6.5], "La14": [4.09, 5.59, 7.23], "La15": [5.44, 10.59, 2.0], "La16": [4.31, 4.54, 11.42], "La17": [10.5, 10.83, 1.85], "La18": [5.06, 8.24, 4.88], "La19": [2.74, 5.06, 3.24], "La20": [1.53, 2.1, 5.25], "La21": [10.28, 0.56, 11.14], "La22": [1.36, 2.12, 11.33], "La23": [0.82, 9.83, 11.17], "La24": [10.09, 4.97, 3.71], "La25": [1.81, 8.53, 3.94], "La26": [10.39, 3.1, 8.25], "La27": [7.29, 0.26, 8.06], "La28": [10.23, 10.38, 8.37], "La29": [0.91, -0.04, 8.38], "La30": [6.61, 9.13, 8.41], "La31": [4.17, 1.62, 1.96], "La32": [3.94, 2.12, 8.11], "La33": [3.46, 7.8, 0.71], "La34": [1.84, 11.6, 1.88], "La35": [6.62, 4.45, 1.97], "La36": [7.77, 6.21, 6.21], "La37": [7.89, 10.69, 4.97], "La38": [4.38, 11.75, 5.57], "La39": [9.56, 4.2, 12.11], "La40": [11.58, 7.22, 1.03], "La41": [1.01, 6.06, 10.17], "O42": [9.82, 9.05, 0.65], "O43": [1.26, 7.61, 11.94], "O44": [11.86, 8.51, 9.18], "O45": [8.92, 2.59, 10.29], "O46": [5.72, 7.41, 7.06], "O47": [6.34, 10.86, 6.94], "O48": [0.58, 9.56, 2.28], "O49": [10.22, 6.06, 5.81], "O50": [6.15, 2.35, 3.12], "O51": [3.91, 8.79, 2.81], "O52": [0.32, 0.38, 3.64], "O53": [2.62, 3.73, 6.58], "O54": [11.26, 2.4, 12.38], "O55": [11.62, 11.53, 9.78], "O56": [3.37, 6.47, 4.98], "O57": [8.02, 0.51, 4.67], "O58": [4.53, 4.22, 9.1], "O59": [2.13, 6.62, 8.14], "O60": [2.72, 0.95, 9.76], "O61": [5.93, 1.59, 9.54], "O62": [8.09, 8.43, 10.17], "O63": [5.25, 2.86, 0.33], "O64": [6.81, 4.64, 11.18], "O65": [5.87, 10.48, 10.16], "O66": [5.72, 10.38, 4.26], "O67": [11.59, 5.16, 8.44], "O68": [8.32, 2.35, 7.31], "O69": [7.88, 10.73, 2.4], "O70": [11.08, 4.86, 1.6], "O71": [0.34, 4.13, 4.52], "O72": [11.8, 1.82, 9.55], "O73": [8.12, 6.11, 1.14], "O74": [1.67, 6.81, 2.33], "O75": [3.26, 9.58, 5.79], "O76": [7.74, 4.77, 4.2], "O77": [6.17, 4.46, 6.73], "O78": [0.59, 7.74, 5.82], "O79": [8.89, 12.37, 12.69], "O80": [10.71, 6.13, 11.22], "O81": [5.46, 1.21, 6.56], "O82": [3.86, 12.18, 3.16], "O83": [8.54, 5.4, 8.36], "O84": [1.99, 4.29, 11.29], "O85": [2.57, 0.61, 6.73], "O86": [9.27, 11.73, 6.82], "O87": [14.35, 10.63, 9.37], "O88": [2.57, 0.74, 0.43], "O89": [5.75, -0.14, 0.42], "O90": [3.02, 10.16, 12.54], "O91": [4.43, 5.47, 1.65], "O92": [7.6, 8.12, 4.58], "O93": [12.02, 11.83, 0.25], "O94": [8.65, 11.66, 9.81], "O95": [4.6, 6.82, 11.29], "O96": [10.21, 10.54, 4.2], "O97": [9.96, 2.22, 3.42], "O98": [6.44, 8.77, 0.72], "O99": [10.35, 7.37, 3.17], "O100": [0.09, 10.6, 7.09], "O101": [2.34, 2.74, 2.95], "O102": [8.15, 2.97, 0.99], "O103": [11.69, 1.76, 6.62], "O104": [8.92, 8.48, 7.31], "Na105": [7.69, 10.49, 11.68]}}, "gap_in_hse06_ev": 4.67, "gap_in_r2scan_ev": 3.67, "levels": [{"charges": "0/−1", "above_valence_edge_in_hse06_ev": 1.92, "below_conduction_edge_in_hse06_ev": 2.74, "above_valence_edge_in_r2scan_ev": 1.02, "notes_on_hse06": ["Here the spin changes on the atoms beside the Na, and hardly on the Na itself."]}, {"charges": "−1/−2", "above_valence_edge_in_hse06_ev": 0.74, "below_conduction_edge_in_hse06_ev": 3.93, "above_valence_edge_in_r2scan_ev": 0.13, "notes_on_hse06": ["Here the spin changes on the atoms beside the Na, and hardly on the Na itself."]}, {"charges": "0/−2", "above_valence_edge_in_hse06_ev": 1.33, "below_conduction_edge_in_hse06_ev": 3.34, "above_valence_edge_in_r2scan_ev": 0.58}], "vertical_levels": [{"from_charge": "−1", "to_charge": "−2", "above_valence_edge_in_hse06_ev": 2.65, "below_conduction_edge_in_hse06_ev": 2.02}], "states_in_hse06": [{"charge": "0", "unpaired_electrons": 0, "carriers": "on or beside the defect", "lowest_of_the_charges_tried_at_fermi_levels": "below 1.33 eV", "formation_energy_in_r2scan_ev": 7.18, "bonds_of_the_added_Na": "O at 2.40, O at 2.40, O at 2.41, O at 2.66 Å", "new_bonds_between_anions": ["O65–O94 at 1.46 Å"], "other_minima": [{"uncorrected_energy_over_this_in_hse06_ev": 0.08, "unpaired_electrons": 0}, {"uncorrected_energy_over_this_in_hse06_ev": 0.94, "unpaired_electrons": 2, "carriers": "some trapped elsewhere in the film"}], "unpaired_electrons_tried_in_either_method": [0, 2], "starts": {"HSE06": 3, "r²SCAN": 20}, "largest_force_ev_per_angstrom": 0.014, "relaxed_positions_of_atoms_that_moved_over_0.15_angstrom": {"La4": [3.78, 11.83, 11.1], "La6": [6.77, 1.46, 11.68], "La28": [10.31, 10.33, 8.25], "La30": [6.85, 9.11, 8.33], "O42": [9.92, 8.92, 0.73], "O48": [0.59, 9.67, 2.45], "O55": [11.45, 11.53, 9.79], "O62": [7.97, 8.02, 10.04], "O65": [6.81, 11.11, 9.9], "O79": [8.77, 12.46, 12.61], "O83": [8.68, 5.21, 8.27], "O89": [5.42, -0.03, 0.48], "O94": [8.21, 11.02, 9.5], "O98": [6.26, 8.62, 0.92], "Na105": [8.03, 10.32, 11.8]}}, {"charge": "−1", "unpaired_electrons": 1, "carriers": "on or beside the defect", "formation_energy_in_r2scan_ev": 8.2, "correction_included_in_hse06_ev": 0.24, "bonds_of_the_added_Na": "O at 2.31, O at 2.42, O at 2.46 Å", "atoms_with_most_spin": [{"atom": "O94", "spin": 0.51, "from_the_added_atom_angstrom": 2.3, "bonds": "Na at 2.31, La at 2.42, La at 2.48, La at 2.60 Å"}, {"atom": "O65", "spin": 0.47, "from_the_added_atom_angstrom": 2.4, "bonds": "La at 2.31, La at 2.38, Na at 2.42 Å"}], "other_minima": [{"uncorrected_energy_over_this_in_hse06_ev": -0.23, "unpaired_electrons": 1, "carriers": "some trapped elsewhere in the film"}, {"uncorrected_energy_over_this_in_hse06_ev": 0.09, "unpaired_electrons": 1}], "unpaired_electrons_tried_in_either_method": [1], "starts": {"HSE06": 4, "r²SCAN": 11}, "largest_force_ev_per_angstrom": 0.032, "relaxed_positions_of_atoms_that_moved_over_0.15_angstrom": {"La1": [8.21, 1.16, 2.41], "La3": [0.12, 2.4, 2.29], "La4": [4.02, 11.52, 10.81], "La6": [6.7, 1.47, 11.72], "La28": [10.29, 10.32, 8.24], "La30": [6.81, 9.14, 8.37], "O42": [9.9, 8.88, 0.74], "O48": [0.54, 9.67, 2.43], "O52": [0.43, 0.47, 3.71], "O55": [11.47, 11.52, 9.78], "O62": [7.99, 7.99, 10.03], "O65": [6.0, 10.6, 10.06], "O79": [8.68, 12.48, 12.56], "O83": [8.66, 5.2, 8.27], "O88": [1.98, 1.24, 0.93], "O89": [5.28, 0.01, 0.43], "O90": [2.93, 10.28, 12.47], "O94": [8.23, 11.07, 9.4], "O97": [10.07, 2.21, 3.31], "O98": [6.19, 8.58, 0.97], "O101": [2.53, 2.87, 3.25], "Na105": [7.88, 10.38, 11.57]}}, {"charge": "−2", "unpaired_electrons": 0, "lowest_of_the_charges_tried_at_fermi_levels": "above 1.33 eV", "formation_energy_in_r2scan_ev": 8.33, "correction_included_in_hse06_ev": 0.6, "bonds_of_the_added_Na": "O at 2.29, O at 2.41, O at 2.60, O at 2.62 Å", "unpaired_electrons_tried_in_either_method": [0], "starts": {"HSE06": 2, "r²SCAN": 10}, "largest_force_ev_per_angstrom": 0.019, "relaxed_positions_of_atoms_that_moved_over_0.15_angstrom": {"La1": [8.25, 1.23, 2.42], "La3": [0.12, 2.4, 2.25], "La4": [4.04, 11.41, 10.79], "La6": [6.72, 1.44, 11.73], "La8": [6.75, 7.12, 11.62], "La17": [10.35, 10.76, 1.76], "O42": [9.91, 8.86, 0.76], "O48": [0.53, 9.68, 2.44], "O51": [3.79, 8.91, 2.86], "O62": [8.07, 8.21, 10.06], "O64": [6.75, 4.85, 11.08], "O65": [5.76, 10.25, 10.08], "O79": [8.75, 12.48, 12.69], "O83": [8.62, 5.29, 8.28], "O88": [1.99, 1.22, 0.92], "O89": [5.35, -0.02, 0.43], "O93": [11.92, 11.71, 0.23], "O94": [8.72, 11.73, 9.61], "O97": [10.09, 2.28, 3.32], "O98": [6.13, 8.52, 1.04], "O101": [2.53, 2.85, 3.23], "Na105": [7.82, 10.49, 11.32]}}]}